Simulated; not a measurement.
{"formula": "C10H22MgO2", "space_group": "C2/c", "property": "lattice thermal conductivity", "of": {"temperature_K": 600}, "method": {"name": "the phonons' Boltzmann equation with three-phonon, four-phonon and isotope scattering, and wave-like tunnelling between branches, on forces from r²SCAN+rVV10", "program": "The DFT code, phono3py 4.13 and FourPhonon 1.3, with our own scripts for the force constants", "known_error": "In our tests near 300 K, some in PBEsol, crystals that were too anharmonic for this method or had imaginary modes came out at 0.3 to 4 times the measured value."}, "notes": ["An element's sites are numbered in the order in which the structure lists them.", "Wavevectors q are in the reciprocal axes of the conventional cell.", "The remaining notes are on the crystal's structure and ground state.", "The gap in r²SCAN+rVV10 is typically 20 to 30% too narrow, by our tests."], "caution": "Some of these results are doubtful; see the notes after them.", "structure": {"cell": {"a": 13.954, "b": 7.131, "c": 12.205, "beta": 110.36}, "sites": [["Mg", "4e", 0, 0.2077, 0.25], ["H", "8f", 0.068, 0.2132, 0.5961], ["H", "8f", 0.0652, 0.392, 0.8344], ["H", "8f", 0.084, 0.529, 0.6254], ["H", "8f", 0.1127, 0.1512, 0.9886], ["H", "8f", 0.1329, 0.4852, 0.4633], ["H", "8f", 0.1491, 0.0272, 0.6732], ["H", "8f", 0.1567, 0.0781, 0.4704], ["H", "8f", 0.1873, 0.3164, 0.15], ["H", "8f", 0.2125, 0.279, 0.3544], ["H", "8f", 0.1986, 0.3726, 0.8939], ["H", "8f", 0.2084, 0.5478, 0.2038], ["C", "8f", 0.082, 0.0619, 0.5976], ["C", "8f", 0.0959, -0.0011, 0.4861], ["C", "8f", 0.1349, 0.4737, 0.8776], ["C", "8f", 0.1433, 0.3577, 0.304], ["C", "8f", 0.1566, 0.4259, 0.1913], ["O", "8f", 0.0038, 0.0338, 0.3877]], "relaxed_in": "r²SCAN+rVV10", "starting_structure": "a measured one from the Crystallography Open Database"}, "values": {"conductivity_W_per_m_K": null}, "ground_state": {"method": "r²SCAN+rVV10", "program": "dft", "energy_above_hull_meV_per_atom": 246, "magnetic_order": "none"}, "notes_on_the_results": {"notes": ["The conductivity isn't settled, since the calculation gives its phonons a mean width of 53.3% of their frequencies, counting none as over 100%, which is too wide for the method, whose limit is 8%. That width may be the method's error, since the crystal has stiff bonds, with phonons up to 3116 cm⁻¹, and where such bonds swing, as in a molecular ion, this method can overstate four-phonon scattering. Without four-phonon scattering, whose calculated rates are unsure once they are so high, the mean width would be 6.7%. The fitted force constants give no imaginary phonon.", "Much of the heat would pass by tunnelling between modes, which this method overestimates in a crystal of weakly bound layers, chains or molecules. The solution itself came to 6.11 W/(m K), as a mean over directions. That and the figures below may be far off, and count as no values. In our tests, crystals that were too anharmonic mostly came out at 0.4 to 0.9 times their measured conductivities, but CuI at 4 times. The force constants were fitted to the forces in 70 randomly displaced supercells, with Born charges found by perturbation theory with r²SCAN.", "By direction, the solution came to 5.88 W/(m K) along a, 7.10 along b and 5.07 along c, and its principal values are 5.03, 6.21 and 7.10. The lowest lies 11° from c. The lowest isn't settled, since much of it is tunnelling between modes, which this method overestimates across weakly bound layers or chains. The middle principal value, 6.21, may be too high, since 100% of it is tunnelling between modes, which this method overestimates across weakly bound chains or molecules.", "The heat capacity is 2.85 MJ/(m³ K). In displacements as large as classical thermal motion's, the cubic forces are 19% of the harmonic ones. The strongest bonds set that figure, which says little of a loosely held atom. Over all the modes, most of which carry little heat, the phonons' widths are on average 53.3% of their frequencies, and would be 6.7% without four-phonon scattering. Four-phonon collisions make 68% of the scattering of those that carry the heat.", "Half of the heat is carried by phonons below 30 cm⁻¹, and nine tenths below 156, in a spectrum that reaches 3116 and whose widest gap runs from 1502 to 2873. Half is carried by free paths of over 0.73 nm, in modes that hold 0.19% of the heat capacity. Half is carried by phonons that are faster than 2.1 km/s, and half by those that live longer than 0.33 ps. These medians follow whichever modes still carry the heat, so more scattering can raise them.", "By frequency, in steps of 50 cm⁻¹ from zero, the shares of the heat are 74, 12, 4, 3, 1, 0, 1, 0, 0 and 0%, with 5% above 500. By branch, counted from the lowest at each wavevector, the first 6 carry 42, 20, 5, 8, 4 and 1%, and the other 204 together 21%.", "These are the 8 modes with the largest shares of the heat on this mesh of 90 wavevectors, each with its number of equivalent wavevectors, its frequency, speed and lifetime, and their joint share: branch 1 at q = (1/3, 1/5, 0), ×4, 24 cm⁻¹, 3.1 km/s, 0.87 ps, 16.3%; branch 2 at q = (1/3, 0, −1/3), ×2, 27 cm⁻¹, 3.4 km/s, 0.63 ps, 8.8%; branch 1 at q = (0, 1/5, 0), ×2, 21 cm⁻¹, 2.1 km/s, 1.2 ps, 6.5%; branch 1 at q = (1/3, 0, 0), ×2, 15 cm⁻¹, 1.9 km/s, 1.5 ps, 5.5%; branch 4 at q = (1/3, 0, 0), ×2, 41 cm⁻¹, 4.2 km/s, 0.26 ps, 4.6%; branch 1 at q = (0, 0, 1/3), ×2, 24 cm⁻¹, 2.1 km/s, 0.71 ps, 4.0%; branch 1 at q = (1/3, 1/5, −1/3), ×4, 22 cm⁻¹, 1.8 km/s, 0.45 ps, 3.0%; branch 3 at q = (0, 1/5, 0), ×2, 34 cm⁻¹, 3.1 km/s, 0.23 ps, 2.8%. The modes nearest Γ also stand for the longer waves that the mesh misses, so their shares, and those of the lowest frequencies, depend on the mesh. The four-phonon rates are sampled at random, so the lifetime and share of a mode that is scattered mostly that way can be far off.", "It would be 3% higher without four-phonon scattering, the same with one isotope of each element, and the same by relaxation times. Tunnelling between modes gives 100% of it, or 6.1 W/(m K), which is left out of the shares of the heat above. In grains of 100 nm, whose walls scatter every phonon, it is 6.11 W/(m K), or 100% as much. That includes 6.1 W/(m K) of tunnelling, which was calculated again with the walls' scattering added to the modes' widths. Of the heat in those grains, tunnelling aside, half is carried below 30 cm⁻¹ and nine tenths below 158, and the lowest three branches carry 67%. Tunnelling isn't calculated again for the mean values without four-phonon scattering and with one isotope of each element, but is held at 6.1 W/(m K).", "By the fitted force constants, the lowest optical mode at Γ is 32 cm⁻¹, with 63% of its kinetic energy on C (29% on C3 and 11% on C5), 21% on H and 15% on O; and the lowest mode of the waves that double the cell, at the zone-boundary point q = (1, 0, 0), is 31 cm⁻¹, moving the atoms mostly along c, with 59% of its kinetic energy on C (14% on C2 and 14% on C1), 19% on O, 11% on H and 10% on Mg. Under 40 cm⁻¹ the fit can be off by tens of cm⁻¹, and can hide a weak instability. A mode can be low because its atoms are heavy, so these shares needn't show which atom is held most loosely.", "At 600 K its phonons are strongly damped. Heat then also shifts their frequencies, which is left out, and can change the value by a third or more. The widths and the four-phonon share may be too high, and the conductivity too low, since the crystal has stiff bonds, with phonons up to 3116 cm⁻¹, and where such bonds swing, as in a molecular ion, this method can overstate four-phonon scattering. Hydrogen's zero-point motion is large, and its effect on the force constants is left out. In our test, r²SCAN gave LiH 1.5 times its measured conductivity, and NaH 3 times a pressed pellet's.", "In its harmonic spectrum, by frozen waves, a mode at Γ or on the zone's boundary is too soft, beside the calculation's noise, to be sure of its frequency or that it's real.", "The remaining notes are on the crystal's structure and ground state.", "Its volume ends 6% smaller than in the measured structure from which it began. The calculation leaves out thermal and zero-point expansion."]}, "run_times": {"this_property": ["Drawing of randomly displaced supercells: 18 s on 4 vCPUs (Intel Xeon).", "r²SCAN+rVV10 single point, 74 runs: from 6 s (210 atoms, 2 k-points) to 49 s (350 atoms, 2 k-points) on 16 vCPUs, summing to 23 min.", "r²SCAN DFPT permittivity and Born charges with their ground state (70 atoms, 24 k-points, further k-points of its own for the field's response): 31 s on 16 vCPUs (Intel Xeon).", "phono3py and FourPhonon, phonon Boltzmann transport with three-phonon scattering and randomly sampled four-phonon processes, after a fit of force constants to given forces (70 atoms, 90 three-phonon q-points): 31 min on 32 vCPUs (AMD EPYC).", "Together these used 23 vCPU-hours."]}}